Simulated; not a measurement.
{"formula": "Ru(SO4)2", "space_group": "C2/m", "property": "orbital make-up of the electronic states", "method": {"name": "r²SCAN+rVV10, with Löwdin's projections of the states", "program": "our DFT code", "known_error": "In our tests on 61 crystals, our DFT code and VASP agreed within 0.05 eV on a centre and 1 point on a share nine times in ten, but another choice of orbitals often changes a share by 10 to 60% of itself, and typically moves a centre by 0.1 eV, or by 0.3 for an early metal's d and 0.7 for a metal's p."}, "notes": ["Our DFT code projects the states on free atoms' orbitals, made orthogonal by Löwdin's method, and our own script averages over energy, so counts and shares are approximate.", "A shell's centre is the mean energy of the middle 80% of its filled states, over all its element's atoms, and its marks are the means around their 10% and 90% points. Its count includes its share of the bonds, so a formally empty shell has one too.", "What a shell has below the lowest energy that is counted, as in the 2s bands of N, O and F, is left out, so its count can be short.", "Energies are from the valence-band top, and states are counted down to −12 eV. A shell may have gaps between its marks, so its centre is a mean and needn't be a level. Weight in a distant band can pull a mark far out, and the centre too.", "The shares of the highest filled and the lowest empty state are means over any states that are degenerate with them. Those within 0.3 eV can differ, since a flatter band nearby can outweigh that state.", "The rest of the states lies in shells that aren't named, such as most elements' outer s, or in no orbital, as between the atoms. Most metals' empty p shells aren't projected on, so their neighbours' counts and shares take in part of that weight.", "The remaining notes are on the crystal's structure and ground state.", "Without a U, the gap in r²SCAN+rVV10 of a compound with moments on an open d shell can be several times too narrow.", "r²SCAN+rVV10 can choose the wrong magnetic order, or give one to a crystal that really has none."], "caution": "The crystal's structure or ground state is in some doubt; see the notes after the results.", "values": {"filled_shells": {"Ru 4d": {"electrons_per_atom": 5.9, "centre_eV": -2.83, "lower_mark_eV": -7.7, "upper_mark_eV": -0.1}, "S 3p": {"electrons_per_atom": 1.3, "centre_eV": -6.91, "lower_mark_eV": -8.4, "upper_mark_eV": -3.3}, "O 2p": {"electrons_per_atom": 4.7, "centre_eV": -3.82, "lower_mark_eV": -7.9, "upper_mark_eV": -1.3}}, "shares_within_0.3_eV_of_the_valence_band_top_percent": {"Ru 4d": 81, "O 2p": 15, "S 3p": 1, "the rest": 4}, "shares_within_0.3_eV_of_the_conduction_band_bottom_percent": {"Ru 4d": 68, "O 2p": 29, "S 3p": 1, "the rest": 2}, "shares_of_the_highest_filled_state_percent": {"Ru 4d": 82, "O 2p": 14, "S 3p": 1, "the rest": 4}, "shares_of_the_lowest_empty_state_percent": {"Ru 4d": 69, "O 2p": 27, "S 3p": 1, "the rest": 3}}, "structure": {"cell": {"a": 9.357, "b": 6.588, "c": 4.616, "beta": 100.52}, "sites": [["Ru", "2a", 0, 0, 0], ["S", "4i", 0.1994, 0, 0.6599], ["O", "4i", 0.1654, 0, 0.3277], ["O", "4i", 0.352, 0, 0.7527], ["O", "8j", 0.1182, 0.1757, 0.773]], "relaxed_in": "r²SCAN+rVV10", "starting_structure": "a calculated one from the Alexandria database"}, "ground_state": {"method": "r²SCAN+rVV10", "program": "our DFT code", "energy_above_hull_meV_per_atom": 17, "magnetic_order": "antiferromagnetic"}, "notes_on_the_results": {"notes": ["The remaining notes are on the crystal's structure and ground state.", "The ground state leaves out spin–orbit coupling, which is strong on Ru, and can change or remove the moments, and with them the order and any gap."]}, "run_times": {"this_property": ["Our DFT code, r²SCAN+rVV10 single point with density of states (22 atoms, 5×5×5 k-mesh, 11×11×11 k-mesh for the density of states, spin-polarised): 75 s on 16 vCPUs (AMD EPYC)."]}}